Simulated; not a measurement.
{"formula": "GaGeI3", "space_group": "Cmcm", "property": "electric field gradients and quadrupole couplings", "method": {"name": "r²SCAN+rVV10", "program": "dft", "known_error": "In our tests on 74 crystals, 83 quadrupole couplings of various elements lay typically 10% from the measured ones, and within 25% four times in five, though small ones can be far off."}, "notes": ["The gradients are for atoms at rest. Vzz is the tensor's principal value of largest size. A coupling is the size of eQVzz/h, for the isotope's tabulated quadrupole moment Q (Stone, IAEA, INDC(NDS)-0833, 2021). A site's number counts its element's sites in the structure's order.", "Spin–orbit coupling is left out, which can move the gradients at and beside I. In our tests it moved some heavy elements' by next to nothing, and Bi's in Bi₂Se₃ by over half.", "The remaining notes are on the crystal's structure and ground state.", "The gap of a halide in r²SCAN+rVV10 is typically 25 to 35% too narrow, by our tests."], "caution": "The crystal's structure or ground state is in some doubt; see the notes after the results.", "structure": {"cell": {"a": 4.308, "b": 14.09, "c": 11.082}, "sites": [["Ga", "4c", 0, 0.2539, 0.25], ["Ge", "4a", 0, 0, 0], ["I", "4c", 0, 0.9221, 0.25], ["I", "8f", 0, 0.3605, 0.5606]], "relaxed_in": "r²SCAN+rVV10", "starting_structure": "a guess, made by putting other elements into a known structure and scaling its cell"}, "values": {"sites": {"Ga": {"Vzz_1e21_V_per_m2": 1.95, "asymmetry": 0.11, "isotope": "69Ga", "quadrupole_coupling_size_MHz": 8.07, "highest_NQR_line_MHz": 4.04}, "Ge": {"Vzz_1e21_V_per_m2": 1.36, "asymmetry": 0.01, "isotope": "73Ge", "quadrupole_coupling_size_MHz": 6.45, "highest_NQR_line_MHz": 1.08}, "I1": {"Vzz_1e21_V_per_m2": 25.6, "asymmetry": 0.78, "Vzz_axis": "along c", "isotope": "127I", "quadrupole_coupling_size_MHz": 427, "highest_NQR_line_MHz": 117}, "I2": {"Vzz_1e21_V_per_m2": -28.5, "asymmetry": 0.1, "Vzz_axis": "at 85° to its shortest bond (to Ge)", "isotope": "127I", "quadrupole_coupling_size_MHz": 474, "highest_NQR_line_MHz": 142}}}, "ground_state": {"method": "r²SCAN+rVV10", "program": "dft", "energy_above_hull_meV_per_atom": 155, "magnetic_order": "none"}, "notes_on_the_results": {"notes": ["By Löwdin's projections, I1's p orbital along the axis of Vzz holds 1.58 electrons, and the two across it 1.76 each on average; I2's p orbital along the axis of Vzz holds 1.86 electrons, and the two across it 1.64 each on average. These counts move charge from anions to cations, so they compare only between sites with like neighbours, and to about 0.03 electron. In our tests such counts followed large changes of a gradient, but not always those of about 10%.", "The remaining notes are on the crystal's structure and ground state.", "Another structure of this formula, one built by analogy in space group Pnma, lies 7 meV per atom below the crystal."]}, "run_times": {"this_property": ["r²SCAN+rVV10 single point with electric field gradients (10 atoms, 108 k-points): 30 s on 4 vCPUs (Intel Xeon).", "r²SCAN+rVV10 single point (10 atoms, 108 k-points): 66 s on 4 vCPUs (Intel Xeon).", "Together these used 6.4 vCPU-minutes."]}}